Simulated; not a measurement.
{"material": "Li(110) on Ti-ended Ti₅Si₃(10−11) (Mn₅Si₃ structure)", "family": "metal films on silicides and a germanide", "design": {"metal": "Li(110)", "substrate": "Ti5Si3(10-11):Ti"}, "interface": "Li(110) on Ti-ended Ti₅Si₃(10−11) (Mn₅Si₃ structure)", "metal_structure": "bcc", "model": "A clean film on a clean face, at 0 K. It is strained to a common cell with at least six of its atoms to a layer, and never to a smaller one or a multiple of that, even where the two lattices match, so it usually meets the face at many different sites. The work of adhesion is the work to part them, or twice the metal's surface energy if that is less. The contact angle follows from it by the Young–Dupré equation.", "method": "r²SCAN+rVV10 with PAW at 450 eV, in the DFT code. The learned potential PET-MAD searched for the face's reconstruction and the film's placing, and DFT relaxed the lowest that it found, with the ceramic's lower half held and the film's outer layers rigid. There is no dipole correction. Each material's crystal and surface energy, and an insulator's band edges, were calculated once beforehand, and aren't among this design's timed runs.", "check_against_measurements": {"summary": "No measurement of wetting was found for these crystals, so the values are unchecked. On insulating oxides and halides, the same method's changes were 0.73 J/m² off, against 0.84 for predicting none.", "properties": {}}, "warnings": ["This face's ending names its highest atoms, or an ionic crystal's highest cation, which needn't make up its whole outer plane."], "caution": "Some of these results are doubtful; see the notes after them.", "work_of_adhesion_J_per_m2": 1.1, "work_to_part_J_per_m2": 1.84, "work_to_part_before_sides_relax_J_per_m2": 2.05, "work_to_part_by_PET_MAD_J_per_m2": 1.72, "given_back_as_sides_relax_J_per_m2": {"film": 0.19, "ceramic": 0.02}, "contact_angle_degrees": 0, "metal_surface_energy_J_per_m2": 0.55, "ceramic_surface_energy_mean_of_both_faces_J_per_m2": 2.6, "first_layer_above_highest_ceramic_atom_angstrom": 1.69, "first_layer_to_nearest_ceramic_atom": {"Li–Ti": {"least_angstrom": 2.82, "mean_angstrom": 2.88, "film_atoms": 7, "film_atoms_near_the_least": 7, "near_means_within_angstrom": 0.35}, "Li–Si": {"least_angstrom": 2.59, "mean_angstrom": 3.0, "film_atoms": 7, "film_atoms_near_the_least": 5, "near_means_within_angstrom": 0.35}}, "in_the_top_angstrom_of_a_cell_of_the_bare_face": "5 Ti and 2 Si", "area_angstrom2": 61.0, "film_principal_strains": [0.0594, -0.0357], "angle_as_laid_between_film_shortest_in_plane_bond_and_face_shortest_repeat_degrees": 23.8, "k_mesh": [4, 3, 1], "crystals": ["Ti₅Si₃ is indexed in P63/mcm, with a = 7.432 Å, c = 5.100 Å, as DFT relaxed it. It started from the Crystallography Open Database's entry 1541130, which PET-MAD relaxed first."], "structure_relaxed_by_PET_MAD": {"cell_angstrom": [[3.064, -6.771, 0.0], [9.014, 0.0, 0.0], [0.0, 0.0, 31.116]], "elements": ["Ti", "Ti", "Si", "Ti", "Ti", "Si", "Ti", "Si", "Ti", "Ti", "Si", "Ti", "Ti", "Si", "Ti", "Si", "Ti", "Ti", "Si", "Ti", "Ti", "Si", "Ti", "Si", "Ti", "Ti", "Si", "Ti", "Ti", "Si", "Ti", "Si", "Ti", "Ti", "Si", "Ti", "Ti", "Si", "Ti", "Si", "Ti", "Ti", "Si", "Ti", "Ti", "Si", "Ti", "Si", "Li", "Li", "Li", "Li", "Li", "Li", "Li", "Li", "Li", "Li", "Li", "Li", "Li", "Li", "Li", "Li", "Li", "Li", "Li", "Li", "Li", "Li", "Li", "Li", "Li", "Li", "Li", "Li"], "positions_angstrom": [[5.443, -2.63, 16.64], [10.192, -2.707, 16.483], [5.18, -0.108, 16.313], [7.782, -0.514, 16.27], [3.292, -4.616, 15.747], [1.319, -0.242, 15.888], [6.334, -5.206, 15.634], [7.758, -3.034, 15.534], [3.298, -1.557, 14.824], [9.355, -4.957, 14.817], [4.926, -3.454, 14.225], [6.329, -1.23, 14.204], [9.349, -1.899, 13.859], [11.308, -6.258, 13.86], [4.885, -5.948, 13.529], [7.462, -6.357, 13.456], [2.59, -3.914, 12.852], [7.145, -3.893, 12.88], [2.278, -1.437, 12.267], [4.87, -1.843, 12.166], [9.401, -5.928, 11.838], [7.453, -1.576, 11.846], [3.421, -6.597, 11.508], [4.815, -4.37, 11.437], [9.413, -2.878, 10.842], [6.439, -6.263, 10.842], [11.032, -4.78, 10.234], [3.399, -2.539, 10.189], [6.466, -3.212, 9.853], [5.32, -0.794, 9.799], [7.926, -0.532, 9.484], [1.508, -0.913, 9.426], [8.724, -5.225, 8.8], [4.256, -5.201, 8.846], [8.352, -2.794, 8.15], [1.94, -3.182, 8.166], [3.4, -0.475, 7.784], [4.575, -2.839, 7.892], [6.465, -1.081, 7.456], [10.98, -5.676, 7.441], [6.48, -4.231, 6.953], [0.543, -0.859, 6.923], [8.089, -6.082, 6.247], [9.526, -3.978, 6.05], [3.708, -4.45, 6.084], [2.51, -2.214, 5.814], [5.021, -1.872, 5.5], [7.685, -2.334, 5.65], [12.784, -11.902, 17.914], [12.576, -6.762, 18.387], [15.214, -7.895, 17.691], [15.314, -5.325, 18.44], [15.663, -10.578, 18.527], [17.81, -7.514, 18.833], [10.873, -9.69, 18.259], [8.302, -5.244, 20.798], [10.719, -7.581, 20.741], [13.043, -9.241, 20.088], [13.94, -6.27, 20.909], [14.534, -11.548, 20.821], [15.875, -8.298, 20.721], [17.999, -10.159, 20.609], [13.055, -11.667, 23.16], [12.154, -6.83, 23.16], [14.317, -8.765, 23.16], [15.58, -5.863, 23.16], [16.48, -10.7, 23.16], [17.743, -7.798, 23.16], [10.892, -9.732, 23.16], [8.279, -5.38, 25.616], [10.442, -7.314, 25.616], [12.605, -9.249, 25.616], [13.867, -6.347, 25.616], [14.768, -11.183, 25.616], [16.03, -8.281, 25.616], [18.193, -10.216, 25.616]]}, "structure_relaxed_by_DFT": {"cell_angstrom": [[3.064, -6.771, 0.0], [9.014, 0.0, 0.0], [0.0, 0.0, 31.116]], "elements": ["Ti", "Ti", "Si", "Ti", "Ti", "Si", "Ti", "Si", "Ti", "Ti", "Si", "Ti", "Ti", "Si", "Ti", "Si", "Ti", "Ti", "Si", "Ti", "Ti", "Si", "Ti", "Si", "Ti", "Ti", "Si", "Ti", "Ti", "Si", "Ti", "Si", "Ti", "Ti", "Si", "Ti", "Ti", "Si", "Ti", "Si", "Ti", "Ti", "Si", "Ti", "Ti", "Si", "Ti", "Si", "Li", "Li", "Li", "Li", "Li", "Li", "Li", "Li", "Li", "Li", "Li", "Li", "Li", "Li", "Li", "Li", "Li", "Li", "Li", "Li", "Li", "Li", "Li", "Li", "Li", "Li", "Li", "Li"], "positions_angstrom": [[5.445, -2.665, 16.571], [10.212, -2.726, 16.389], [5.162, -0.116, 16.291], [7.782, -0.503, 16.199], [3.286, -4.672, 15.721], [1.33, -0.257, 15.884], [6.339, -5.201, 15.594], [7.774, -3.046, 15.52], [3.293, -1.563, 14.803], [9.337, -4.974, 14.768], [4.884, -3.471, 14.183], [6.317, -1.251, 14.186], [9.332, -1.9, 13.811], [11.293, -6.264, 13.826], [4.877, -5.965, 13.516], [7.45, -6.364, 13.434], [2.574, -3.914, 12.835], [7.134, -3.899, 12.871], [2.276, -1.438, 12.258], [4.863, -1.849, 12.156], [9.406, -5.936, 11.838], [7.451, -1.586, 11.839], [3.416, -6.603, 11.495], [4.82, -4.373, 11.441], [9.413, -2.878, 10.842], [6.439, -6.263, 10.842], [11.032, -4.78, 10.234], [3.399, -2.539, 10.189], [6.466, -3.212, 9.853], [5.32, -0.794, 9.799], [7.926, -0.532, 9.484], [1.508, -0.913, 9.426], [8.724, -5.225, 8.8], [4.256, -5.201, 8.846], [8.352, -2.794, 8.15], [1.94, -3.182, 8.166], [3.4, -0.475, 7.784], [4.575, -2.839, 7.892], [6.465, -1.081, 7.456], [10.98, -5.676, 7.441], [6.48, -4.231, 6.953], [0.543, -0.859, 6.923], [8.089, -6.082, 6.247], [9.526, -3.978, 6.05], [3.708, -4.45, 6.084], [2.51, -2.214, 5.814], [5.021, -1.872, 5.5], [7.685, -2.334, 5.65], [12.774, -11.922, 17.875], [12.611, -6.722, 18.332], [15.212, -7.865, 17.66], [15.291, -5.269, 18.423], [15.59, -10.527, 18.511], [17.803, -7.537, 18.786], [10.9, -9.64, 18.243], [8.295, -5.266, 20.789], [10.702, -7.599, 20.753], [13.048, -9.237, 20.116], [13.938, -6.298, 20.891], [14.562, -11.567, 20.812], [15.894, -8.288, 20.729], [17.991, -10.17, 20.584], [13.045, -11.674, 23.153], [12.144, -6.838, 23.153], [14.307, -8.772, 23.153], [15.569, -5.871, 23.153], [16.47, -10.707, 23.153], [17.732, -7.805, 23.153], [10.882, -9.74, 23.153], [8.268, -5.387, 25.61], [10.431, -7.322, 25.61], [12.594, -9.256, 25.61], [13.856, -6.354, 25.61], [14.757, -11.19, 25.61], [16.019, -8.289, 25.61], [18.182, -10.223, 25.61]]}, "work_of_adhesion_is_capped": "The calculated work to part is larger than the metal's own work of cohesion, so the work of adhesion is the latter. The work to part is the interface's, and a margin of under about 0.1 J/m² doesn't settle which would break first.", "notes_on_the_results": {"warnings": ["The first layer's atoms have moved sideways against one another by 0.6 Å in rms, so that layer has turned or rearranged under the rest of the film, and the results are for that structure. In PET-MAD this placing takes 1.72 J/m² to part, against a median of 1.72 for all 16."]}, "run_times": ["search of a film's placings with PET-MAD (76 atoms): 54 s on 16 vCPUs (Intel Xeon).", "r²SCAN+rVV10 relaxation of a slab, 5 runs (28 to 76 atoms): 42 to 111 s each on 16 vCPUs (AMD EPYC, Intel Xeon)."]}